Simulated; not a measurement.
{"formula": "Ta4WRu3", "space_group": "I4/mmm", "property": "electric field gradients and quadrupole couplings", "method": {"name": "r²SCAN", "program": "dft", "known_error": "In our tests on 74 crystals, 83 quadrupole couplings of various elements lay typically 10% from the measured ones, and within 25% four times in five, though small ones can be far off."}, "notes": ["The gradients are for atoms at rest. Vzz is the tensor's principal value of largest size. A coupling is the size of eQVzz/h, for the isotope's tabulated quadrupole moment Q (Stone, IAEA, INDC(NDS)-0833, 2021). A site's number counts its element's sites in the structure's order.", "Spin–orbit coupling is left out, which can move the gradients at and beside Ta and W. In our tests it moved some heavy elements' by next to nothing, and Bi's in Bi₂Se₃ by over half.", "We haven't compared a gradient at W with measurement, so the known error doesn't cover it."], "caution": "Some of these results are doubtful; see the notes after them.", "structure": {"cell": {"a": 4.492, "c": 12.652}, "sites": [["Ta", "8g", 0, 0.5, 0.1242], ["W", "2a", 0, 0, 0], ["Ru", "2b", 0, 0, 0.5], ["Ru", "4e", 0, 0, 0.2544]], "relaxed_in": "r²SCAN", "starting_structure": "a calculated one from the Alexandria database"}, "values": {"sites": {"Ta": {"Vzz_1e21_V_per_m2": 0.42, "asymmetry": 0.31, "isotope": "181Ta", "quadrupole_coupling_size_MHz": 32.0, "highest_NQR_line_MHz": 6.8}, "W": {"Vzz_1e21_V_per_m2": 2.69, "asymmetry": 0.0}, "Ru1": {"Vzz_1e21_V_per_m2": 5.56, "asymmetry": 0.0, "Vzz_axis": "along c", "isotope": "101Ru", "quadrupole_coupling_size_MHz": 61.9, "highest_NQR_line_MHz": 18.6}, "Ru2": {"Vzz_1e21_V_per_m2": -3.86, "asymmetry": 0.0, "Vzz_axis": "along c", "isotope": "101Ru", "quadrupole_coupling_size_MHz": 42.9, "highest_NQR_line_MHz": 12.9}}}, "ground_state": {"method": "r²SCAN", "program": "dft", "energy_above_hull_meV_per_atom": 29, "magnetic_order": "none"}, "notes_on_the_results": {"notes": ["By Löwdin's projections, Ru1's d orbitals hold 7.26 electrons, and dxy + dx²−y² − (dxz + dyz)/2 − dz² is +0.05, with z along the axis of Vzz; Ru2's d orbitals hold 7.35 electrons, and dxy + dx²−y² − (dxz + dyz)/2 − dz² is +0.01, with z along the axis of Vzz. These counts move charge from anions to cations, so they compare only between sites with like neighbours, and to about 0.03 electron. A positive imbalance makes Vzz more positive, but uneven p orbitals, which aren't counted, often outweigh it.", "At Ta and W, a coarser mesh of k-points may change the gradient by up to a quarter, or by 0.04 × 10²¹ V/m² where it is small."]}, "run_times": {"this_property": ["r²SCAN single point with electric field gradients (8 atoms, 3,087 k-points): 12 s on 16 vCPUs (AMD EPYC).", "r²SCAN single point with electric field gradients (8 atoms, 1,600 k-points): 20 s on 4 vCPUs (AMD EPYC).", "r²SCAN single point (8 atoms, 800 k-points): 19 s on 4 vCPUs (AMD EPYC).", "Together these used 5.8 vCPU-minutes."]}}